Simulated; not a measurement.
{"formula": "Ga2SbAs", "space_group": "P-4m2", "property": "barrier to an atom's migration", "of": {"atom": "As", "mechanism": "interstitial", "path": "the easiest"}, "method": {"name": "HSE06 in a supercell, on paths from nudged elastic bands in the learned potential PET-MAD", "program": "The DFT code, with UPET 0.3.1 and ASE 3.30 for the paths", "known_error": "In our tests on 21 barriers of charged defects in insulators, nearly all of them vacancies, HSE06 missed the measured one by 0.16 eV on average and was too low in 17, where r²SCAN missed by 0.13 eV; none of those defects was neutral."}, "notes": ["The barrier is the least energy, above the lowest form of one isolated interstitial, at which the hops that were found join into an endless path. The energy to make the interstitial, its binding to other defects, and zero-point motion are left out.", "The supercell has 64 atoms and repeats every 11.8 Å, with the crystal's lattice held. The supercell is neutral, but its interstitial may pass charge to the crystal's bands, and a real one may be charged. The lattice is r²SCAN+rVV10's, and HSE06's own could give another barrier. Nothing is added to HSE06 for the dispersion forces that the ground state's method has.", "The potential's own values, the hops' lengths and the size corrections come from structures that the learned potential PET-MAD relaxed and DFT didn't. The potential was trained on r²SCAN.", "Each energy has its own size correction, for the strain between the defect and its periodic copies, which the potential finds in a cell of 256 atoms.", "HSE06 samples the supercell's whole zone with a mesh of 3 k-points.", "For such a defect a potential can be much farther from DFT than for a simple ion in a salt.", "Fixed settings of the search for hops, unless a run says otherwise: BFGS relaxes the defect's forms to 0.015 eV/Å or for 150 steps, whichever comes first. A band starts with 5 to 9 images between its ends, and has springs of 1 eV/Å² and the improved tangent. FIRE moves it to 0.3 eV/Å or for 25 steps, and then, with its top image climbing and looser limits for the others, to 0.04 eV/Å or for 80 steps. A band that passes a resting place is split there. A top image that hasn't settled is then moved on its own, by BFGS. A hop is given up if its ends relax to other places, if over 0.12 eV/Å is left on its top image, or if an atom jumps over 2.2 Å between images. In a larger cell BFGS relaxes each form and saddle to 0.01 eV/Å or for 110 steps, with a saddle kept from moving along its band. Any band still running 120 minutes into the search is stopped, and so is any relaxation at 180 minutes.", "Fixed settings of DFT's correction of a hop: it takes up to 10 quasi-Newton steps, which start from the potential's force constants and move no atom over 0.2 Å. They end once the next is predicted to change the energy by under 0.02 eV, or 0.06 after the last that is allowed, and that change is added. A saddle whose first forces reach 0.15 eV/Å (rms) is also tested by a step off it, if any step is left. HSE06 takes its own such steps after the semilocal functional's, from that one's geometry and force constants wherever it has settled the cell.", "The values leave out spin–orbit coupling.", "The remaining notes are on the crystal's structure and ground state.", "The ground state's two gaps alone don't show whether spin–orbit coupling has inverted the bands.", "With spin–orbit coupling a gap in r²SCAN+rVV10 is usually too narrow, unless the bands are inverted, so it needn't be nearer the real one than the gap without."], "caution": "Some of these results are doubtful; see the notes after them.", "values": {"barrier_eV": 0.97, "path_crosses_the_crystal": "along a, or along a like direction in a separate row", "hops_calculated_in_DFT": [{"between": "form B and form B", "atoms_move_by_Å": [1.77, 1.31, 1.28], "saddle_above_the_lowest_form_eV": 0.97}, {"between": "form A and form B", "atoms_move_by_Å": [1.98, 1.31, 1.27], "saddle_above_the_lowest_form_eV": 0.97}, {"between": "form D and form D", "length_Å": 1.95, "direction": "along a", "saddle_above_the_lowest_form_eV": 1.04}], "neighbours_of_the_atom_that_moves_farthest": {"at_the_limiting_saddle": "1 Ga at 2.30 Å and 2 As at 2.56 Å", "nearest_other_atom_there": "Ga at 2.88 Å", "nearest_Ga_there_had_they_not_moved": "1.75 Å"}, "size_correction_in_the_barrier_eV": 0.09, "by_the_learned_potential_alone": {"barrier_eV": 0.94, "energies_along_the_limiting_hop_without_size_correction_eV": [0.12, 0.21, 0.5, 0.84, 0.52, 0.2, 0.12], "limiting_hop_bows_by_Å": 0.3}}, "structure": {"cell": {"a": 4.157, "c": 5.88}, "sites": [["Ga", "2g", 0, 0.5, 0.2672], ["Sb", "1a", 0, 0, 0], ["As", "1c", 0.5, 0.5, 0.5]], "relaxed_in": "r²SCAN+rVV10", "starting_structure": "an ordered model of a disordered alloy, made by putting other elements into a structure from the Materials Project or the Crystallography Open Database and relaxing it with the learned potential PET-OMat"}, "ground_state": {"method": "r²SCAN+rVV10", "program": "dft", "energy_above_hull_meV_per_atom": 35, "magnetic_order": "none"}, "notes_on_the_results": {"notes": ["As the potential relaxes it, without DFT, the interstitial can rest in several forms. Form A is a pair of As atoms 2.34 Å apart, in place of one on a site of As. Form B, which is 0.20 eV higher, is a pair of As atoms 2.38 Å apart, in place of one on a site of As. Form C, which is 0.37 eV higher, is at (0.38, 0.50, 0.20), with 1 Ga at 2.33 Å and 1 As at 2.35 Å. Form D, which is 0.50 eV higher, is at (0.23, 0.50, 0.04), with 1 Ga at 2.31 Å and 2 Sb at 2.58 Å.", "For comparison, r²SCAN+rVV10 by the DFT code puts the limiting saddle 1.01 eV above the same form of the interstitial, with the same correction for the cell's size, where HSE06 has 0.97.", "The supercell's net moment is 1.0 μB with the interstitial at rest, and 1.0 at the saddle. Each was started from one pattern of spins, and other states of the spins or orbitals, which weren't searched, could shift the barrier.", "On the interstitial as r²SCAN+rVV10 had relaxed it, HSE06 found forces of 0.08 eV/Å (rms), and took 1 step, which moved atoms by up to 0.08 Å. On the saddle as r²SCAN+rVV10 had relaxed it, HSE06 found forces of 0.07 eV/Å (rms), so small that the gain from relaxing was only estimated.", "HSE06's barrier was sought only for the easiest path. In the semilocal functional, the easiest path takes 0.91 eV, and joining hops into one network in all three directions takes 1.81 eV, by a calculation that rests partly on structures which only the potential relaxed.", "In the supercell the potential has 0.84 eV for the saddle that limits its own easiest path, and on the same structures, with no atom moved, a second potential, PET-OMat, has 0.82 eV.", "The search follows a limited number of forms and hops, and can miss a lower path. Of 21 candidate hops, 15 were followed to a saddle, and 7 of those proved to be several hops in a row.", "The remaining notes are on the crystal's structure and ground state.", "In r²SCAN+rVV10, a gap as narrow as this crystal's is often half the real one, or less."]}, "run_times": {"this_property": ["HSE06 single point (4 atoms, 72 k-points): 8 s on 16 vCPUs (AMD EPYC).", "HSE06 single point, 6 runs (65 atoms, 3 k-points, spin-polarised): 2.6 to 3.6 min each on 32 vCPUs (AMD EPYC), summing to 19 min.", "r²SCAN+rVV10 single point (4 atoms, 72 k-points): 6 s on 4 vCPUs (AMD EPYC).", "r²SCAN+rVV10 single point, 8 runs (65 atoms, 3 k-points, spin-polarised): 27 to 35 s each on 16 vCPUs (AMD EPYC), summing to 4.3 min.", "The learned potential PET-MAD, relaxations and nudged elastic bands for an interstitial's hops (65 atoms, at least 15 paths, minima and saddles relaxed again with 257 atoms): 27 min on 16 vCPUs (Intel Xeon).", "The learned potential PET-MAD, finite-difference Hessian to precondition DFT's steps, 4 runs (65 atoms): 46 to 56 s each on 4 vCPUs (AMD EPYC), summing to 3.4 min.", "Together these used 18 vCPU-hours."]}}